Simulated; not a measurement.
{"formula": "HfO2", "crystal": "monoclinic HfO2", "space_group": "P2_1/c", "property": "how much a point defect lowers the lattice thermal conductivity", "of": {"defect": "Co on Hf's site", "site": "4e (0.2237, 0.0417, 0.2922)", "charge": -2, "unpaired_electrons": 3, "guest's_distance_from_that_site_in_r²SCAN_Å": 0.05, "masses_amu": {"Co": 58.9, "Hf": 178.5}, "1e20_per_cm3_as_percent_of_the_atoms": 0.11}, "series": ["Defects on Hf's site in monoclinic HfO2, at a charge of −2, as scatterers of heat", "Co on Hf's site in monoclinic HfO2, at each charge, as a scatterer of heat", "Co on Hf's site in different crystals, at a charge of −2, as a scatterer of heat"], "method": {"programs": "VASP 6.6.1 for the forces, phono3py 4.13 for three-phonon scattering and the Boltzmann equation, FourPhonon 1.3 for four-phonon scattering, and our own scripts for the sum over the three lowest branches, isotope scattering (by Tamura's formula), relaxations, force constants and T-matrix", "steps": ["The defect's spin and starting structure were taken from a separate search of ours in VASP, among several structures.", "It was relaxed in r²SCAN in supercells of 72 and 144 sites, and from r²SCAN's structure in HSE06 and in PBEsol in 72, each at that method's own lattice constants, in a uniform background charge, with its spin held. Its distances and stretching constants are given for the large supercell in r²SCAN, and for the small one in the other two. ", "In each of those, force constants were calculated for the guest and its first neighbours, and for any far-moved or spin-bearing atoms and their neighbours, by moves of ±0.02 Å, with symmetry used for equivalent atoms. In r²SCAN's small supercell that was done for the nearest 14 atoms, out to about the second neighbours, and every method takes the outer ones' part from there. HSE06 and PBEsol take the change from the small supercell to the large one from r²SCAN. Further out, to about 9 Å, the change in the force constants comes from the defect's strain and the pure crystal's third-order constants.", "Each phonon's rate of scattering is the T-matrix's, which holds to all orders for one defect in an endless crystal (after Mingo and others, 2010). It's averaged over the defect's orientations, multiplied by the concentration, and added to the phonon's other rates. A rate that is given for a frequency is a weighted mean over the phonons within about 12% of it, each scaled to it as the fourth power (or within about 20% and as the square, for the pure crystal's). So near a sharp resonance it can be far from the rate at that very frequency. Mass and bonds interfere, so their separate parts don't add up to the whole. A resonance here is a frequency at which one scattering channel's phase shift rises through an odd multiple of π/2, where that channel scatters as strongly as it can. It may be sharp or very broad, and is counted only if the shift goes on by at least 0.1π before it falls back. The shifts are found with the crystal's spectrum smoothed over about 0.2% of its highest frequency, so a resonance that needs a sharper feature of that spectrum, such as a flat band's edge, isn't counted. In 200 tests on coarser grids of frequencies and wavevectors, 96% gave the same result within 3%. In the others the lowest resonance moved by up to 60%, or was found on only one grid.", "The pure crystal was relaxed in each method, at 0 K and with no thermal expansion. HSE06's was relaxed in r²SCAN with the hybrid's change in the forces and stress added, as found in a supercell of 72 atoms.", "Its harmonic force constants come from moving each atom by ±0.02 Å, in r²SCAN in a supercell of 144 atoms. HSE06's and PBEsol's are those, plus the method's own difference from r²SCAN in 72 atoms. Each supercell has one k-point, away from Γ, and a cutoff of 420 eV. The dipoles' long-range part has VASP's Born charges in PBEsol, and the electronic permittivity in r²SCAN from our DFT code. It's multiplied by 1.03 in HSE06 and 0.92 in PBEsol, as fitted to their distant force constants.", "Its third- and fourth-order constants were fitted to the forces in small, randomly shaken supercells, in r²SCAN and in PBEsol. HSE06 has no fit of its own. It takes r²SCAN's, with the third order multiplied by 1.02, the ratio of the two methods' cubic forces in one shaken supercell.", "The conductivity is the lattice's alone, with three-phonon, four-phonon and natural isotope scattering, and is a mean over directions unless one is named. Relaxation times were summed over a mesh of 2,197 wavevectors, except in the three lowest branches, which our own script summed over 6,000 distinct ones that crowd towards Γ. There the three- and four-phonon rates are interpolated, with the three-phonon ones near Γ calculated on meshes two and four times as fine. For longer waves than were calculated, both are taken to fall as the square of the frequency. What the full solution of the Boltzmann equation adds to the relaxation times' result was taken from a mesh of 125 wavevectors, and the tunnelling between branches was added."], "known_error": "This method missed our pass mark against measurements at 300 K. For 11 impurities that give few free carriers, r²SCAN's added thermal resistivity is typically off by a factor of 1.6, either way, where the mark was 1.5. The worst three are off by 2.5 to 3, and the conductivity itself typically by 22%. Of 21 pairs of their samples that differ clearly, 15 are in the right order. A twelfth impurity gave no result. No oxide is in that check. It's much worse for dopants that give free carriers. For five in Si, 3C-SiC and GaN, the measured added resistivity is typically four times r²SCAN's, and can be far more, probably because the carriers' own scattering is left out. So these values aren't those of a crystal with that many free carriers. The change in the force constants is cut off beyond the nearest atoms, in every method alike. Against r²SCAN's own forces for a frozen sound wave, on ten dopants, that put the bonds' part of the scattering off by about 10% in the middle of the acoustic band, and by a typical factor of 1.5 (2.7 at worst) at the lowest frequencies tested, either way. Against published calculations of 12 defects, r²SCAN's added resistivity is within 40% for nine. For three shallow dopants it's about two to four times smaller than theirs, which we haven't explained."}, "results": {"r²SCAN": {"mean_conductivity_at_300_K_without_free_carriers_W_per_m_K": {"pure": 13.1, "1e17 per cm³": 13.1, "1e18 per cm³": 13.1, "1e19 per cm³": 12.8, "1e20 per cm³": 11.3, "1e21 per cm³": 6.52}, "defects_per_cm3_that_lower_it_by": {"a tenth": 6.7e+19, "half": 9.9e+20}, "with_1e20_defects_per_cm3": {"fall_at_300_K_percent": 14, "added_thermal_resistivity_at_300_K_m_K_per_kW": 12, "conductivity_at_300_K_with_part_of_the_scattering_W_per_m_K": {"the change of mass alone": 12.4, "the change of the bonds alone": 10.3}, "other_conductivities_W_per_m_K": {"along a, at 300 K": {"pure": 13.1, "with_defects": 11.2}, "along b, at 300 K": {"pure": 14.9, "with_defects": 12.8}, "across a and b, at 300 K": {"pure": 11.2, "with_defects": 9.8}, "at 200 K": {"pure": 21.7, "with_defects": 16.9}, "at 400 K": {"pure": 9.51, "with_defects": 8.58}, "at 600 K": {"pure": 6.32, "with_defects": 5.94}, "with boundaries that limit free paths to 20 nm, at 300 K": {"pure": 5.41, "with_defects": 4.86}, "with boundaries that limit free paths to 100 nm, at 300 K": {"pure": 8.42, "with_defects": 7.24}, "with boundaries that limit free paths to 1000 nm, at 300 K": {"pure": 11.4, "with_defects": 9.66}}, "below_which_half_of_the_heat_is_carried_by_relaxation_times_at_300_K": {"frequency_THz": {"pure": 2.3}, "free_path_nm": {"pure": 41}}, "mean_scattering_rates_of_phonons_at_300_K_per_ns": {"1.5 THz": {"by_the_defects": 4.2, "by_their_mass_alone": 0.48, "by_their_bonds_alone": 5.5, "in_the_pure_crystal": 40}, "2 THz": {"by_the_defects": 15, "by_their_mass_alone": 1.5, "by_their_bonds_alone": 51, "in_the_pure_crystal": 61}, "3 THz": {"by_the_defects": 48, "by_their_mass_alone": 9.6, "by_their_bonds_alone": 83, "in_the_pure_crystal": 120}, "4 THz": {"by_the_defects": 57, "by_their_mass_alone": 33, "by_their_bonds_alone": 64, "in_the_pure_crystal": 180}, "6 THz": {"by_the_defects": 48, "by_their_mass_alone": 47, "by_their_bonds_alone": 79, "in_the_pure_crystal": 330}, "8 THz": {"by_the_defects": 78, "by_their_mass_alone": 34, "by_their_bonds_alone": 80, "in_the_pure_crystal": 670}}}, "lowest_resonance": {"frequency_THz": 4.4}, "the_guest's_neighbours": [{"to": "1 O", "distance_Å": 2.05, "stretching_constant_eV_per_Å2": 2.6}, {"to": "1 O", "distance_Å": 2.08, "stretching_constant_eV_per_Å2": 2.4}, {"to": "1 O", "distance_Å": 2.16, "stretching_constant_eV_per_Å2": 0.8}, {"to": "1 O", "distance_Å": 2.19, "stretching_constant_eV_per_Å2": 0.2}, {"to": "1 O", "distance_Å": 2.26, "stretching_constant_eV_per_Å2": -0.1}, {"to": "1 O", "distance_Å": 2.27, "stretching_constant_eV_per_Å2": -0.5}, {"to": "1 O", "distance_Å": 2.4, "stretching_constant_eV_per_Å2": -1.2}], "Hf's_neighbours_in_the_pure_crystal": [{"to": "1 O", "distance_Å": 2.03, "stretching_constant_eV_per_Å2": 7.6}, {"to": "1 O", "distance_Å": 2.04, "stretching_constant_eV_per_Å2": 6.7}, {"to": "2 O", "distance_Å": 2.13, "stretching_constant_eV_per_Å2": 4.0}, {"to": "1 O", "distance_Å": 2.15, "stretching_constant_eV_per_Å2": 3.6}, {"to": "1 O", "distance_Å": 2.22, "stretching_constant_eV_per_Å2": 0.2}, {"to": "1 O", "distance_Å": 2.24, "stretching_constant_eV_per_Å2": 1.1}], "principal_stiffnesses_against_moving_that_atom_alone_eV_per_Å2": {"Co": [6.8, 8.4, 9.9], "Hf in the pure crystal": [23.6, 24.7, 25.1]}}, "HSE06": {"mean_conductivity_at_300_K_without_free_carriers_W_per_m_K": {"pure": 13.0, "1e17 per cm³": 13.0, "1e18 per cm³": 13.0, "1e19 per cm³": 12.8, "1e20 per cm³": 11.3, "1e21 per cm³": 6.56}, "defects_per_cm3_that_lower_it_by": {"a tenth": 6.9e+19, "half": "over 1e21"}, "with_1e20_defects_per_cm3": {"fall_at_300_K_percent": 14, "added_thermal_resistivity_at_300_K_m_K_per_kW": 12, "conductivity_at_300_K_with_part_of_the_scattering_W_per_m_K": {"the change of mass alone": 12.4, "the change of the bonds alone": 10.3}, "other_conductivities_W_per_m_K": {"along a, at 300 K": {"pure": 13.2, "with_defects": 11.3}, "along b, at 300 K": {"pure": 14.6, "with_defects": 12.5}, "across a and b, at 300 K": {"pure": 11.4, "with_defects": 9.95}, "at 200 K": {"pure": 21.7, "with_defects": 16.9}, "at 400 K": {"pure": 9.49, "with_defects": 8.58}, "at 600 K": {"pure": 6.31, "with_defects": 5.95}, "with boundaries that limit free paths to 20 nm, at 300 K": {"pure": 5.4, "with_defects": 4.86}, "with boundaries that limit free paths to 100 nm, at 300 K": {"pure": 8.4, "with_defects": 7.24}, "with boundaries that limit free paths to 1000 nm, at 300 K": {"pure": 11.3, "with_defects": 9.68}}, "below_which_half_of_the_heat_is_carried_by_relaxation_times_at_300_K": {"frequency_THz": {"pure": 2.3}, "free_path_nm": {"pure": 41}}, "mean_scattering_rates_of_phonons_at_300_K_per_ns": {"1.5 THz": {"by_the_defects": 4.0, "by_their_mass_alone": 0.47, "by_their_bonds_alone": 5.6, "in_the_pure_crystal": 40}, "2 THz": {"by_the_defects": 14, "by_their_mass_alone": 1.5, "by_their_bonds_alone": 60, "in_the_pure_crystal": 61}, "3 THz": {"by_the_defects": 46, "by_their_mass_alone": 9.5, "by_their_bonds_alone": 82, "in_the_pure_crystal": 120}, "4 THz": {"by_the_defects": 54, "by_their_mass_alone": 33, "by_their_bonds_alone": 63, "in_the_pure_crystal": 190}, "6 THz": {"by_the_defects": 49, "by_their_mass_alone": 46, "by_their_bonds_alone": 80, "in_the_pure_crystal": 330}, "8 THz": {"by_the_defects": 78, "by_their_mass_alone": 33, "by_their_bonds_alone": 79, "in_the_pure_crystal": 670}}}, "lowest_resonance": {"frequency_THz": 4.3}, "the_guest's_neighbours": [{"to": "1 O", "distance_Å": 2.05, "stretching_constant_eV_per_Å2": 2.7}, {"to": "1 O", "distance_Å": 2.08, "stretching_constant_eV_per_Å2": 2.3}, {"to": "1 O", "distance_Å": 2.15, "stretching_constant_eV_per_Å2": 1.0}, {"to": "1 O", "distance_Å": 2.2, "stretching_constant_eV_per_Å2": 0.1}, {"to": "1 O", "distance_Å": 2.25, "stretching_constant_eV_per_Å2": -0.1}, {"to": "1 O", "distance_Å": 2.27, "stretching_constant_eV_per_Å2": -0.7}, {"to": "1 O", "distance_Å": 2.43, "stretching_constant_eV_per_Å2": -1.4}], "Hf's_neighbours_in_the_pure_crystal": [{"to": "1 O", "distance_Å": 2.03, "stretching_constant_eV_per_Å2": 7.2}, {"to": "1 O", "distance_Å": 2.04, "stretching_constant_eV_per_Å2": 6.5}, {"to": "2 O", "distance_Å": 2.12, "stretching_constant_eV_per_Å2": 4.0}, {"to": "1 O", "distance_Å": 2.15, "stretching_constant_eV_per_Å2": 3.6}, {"to": "1 O", "distance_Å": 2.22, "stretching_constant_eV_per_Å2": -0.2}, {"to": "1 O", "distance_Å": 2.23, "stretching_constant_eV_per_Å2": 1.0}], "principal_stiffnesses_against_moving_that_atom_alone_eV_per_Å2": {"Co": [6.8, 8.6, 10.0], "Hf in the pure crystal": [24.0, 25.2, 25.5]}}, "PBEsol": {"mean_conductivity_at_300_K_without_free_carriers_W_per_m_K": {"pure": 13.2, "1e17 per cm³": 13.2, "1e18 per cm³": 13.2, "1e19 per cm³": 12.9, "1e20 per cm³": 11.1, "1e21 per cm³": 6.24}, "defects_per_cm3_that_lower_it_by": {"a tenth": 5.7e+19, "half": 8.5e+20}, "with_1e20_defects_per_cm3": {"fall_at_300_K_percent": 16, "added_thermal_resistivity_at_300_K_m_K_per_kW": 14, "conductivity_at_300_K_with_part_of_the_scattering_W_per_m_K": {"the change of mass alone": 12.5, "the change of the bonds alone": 10.2}, "other_conductivities_W_per_m_K": {"along a, at 300 K": {"pure": 13.0, "with_defects": 10.9}, "along b, at 300 K": {"pure": 15.4, "with_defects": 12.9}, "across a and b, at 300 K": {"pure": 11.3, "with_defects": 9.62}, "at 200 K": {"pure": 22.2, "with_defects": 16.7}, "at 400 K": {"pure": 9.56, "with_defects": 8.49}, "at 600 K": {"pure": 6.33, "with_defects": 5.89}, "with boundaries that limit free paths to 20 nm, at 300 K": {"pure": 5.37, "with_defects": 4.76}, "with boundaries that limit free paths to 100 nm, at 300 K": {"pure": 8.44, "with_defects": 7.1}, "with boundaries that limit free paths to 1000 nm, at 300 K": {"pure": 11.4, "with_defects": 9.49}}, "below_which_half_of_the_heat_is_carried_by_relaxation_times_at_300_K": {"frequency_THz": {"pure": 2.3}, "free_path_nm": {"pure": 42}}, "mean_scattering_rates_of_phonons_at_300_K_per_ns": {"1.5 THz": {"by_the_defects": 5.3, "by_their_mass_alone": 0.5, "by_their_bonds_alone": 7.0, "in_the_pure_crystal": 40}, "2 THz": {"by_the_defects": 19, "by_their_mass_alone": 1.6, "by_their_bonds_alone": 60, "in_the_pure_crystal": 60}, "3 THz": {"by_the_defects": 56, "by_their_mass_alone": 9.5, "by_their_bonds_alone": 91, "in_the_pure_crystal": 120}, "4 THz": {"by_the_defects": 61, "by_their_mass_alone": 34, "by_their_bonds_alone": 66, "in_the_pure_crystal": 180}, "6 THz": {"by_the_defects": 52, "by_their_mass_alone": 48, "by_their_bonds_alone": 79, "in_the_pure_crystal": 320}, "8 THz": {"by_the_defects": 78, "by_their_mass_alone": 39, "by_their_bonds_alone": 81, "in_the_pure_crystal": 670}}}, "lowest_resonance": {"frequency_THz": 4.2}, "the_guest's_neighbours": [{"to": "1 O", "distance_Å": 2.04, "stretching_constant_eV_per_Å2": 2.3}, {"to": "1 O", "distance_Å": 2.06, "stretching_constant_eV_per_Å2": 2.4}, {"to": "1 O", "distance_Å": 2.12, "stretching_constant_eV_per_Å2": 1.1}, {"to": "1 O", "distance_Å": 2.2, "stretching_constant_eV_per_Å2": 0.1}, {"to": "1 O", "distance_Å": 2.24, "stretching_constant_eV_per_Å2": 0.0}, {"to": "1 O", "distance_Å": 2.25, "stretching_constant_eV_per_Å2": -0.5}, {"to": "1 O", "distance_Å": 2.37, "stretching_constant_eV_per_Å2": -1.0}], "Hf's_neighbours_in_the_pure_crystal": [{"to": "1 O", "distance_Å": 2.03, "stretching_constant_eV_per_Å2": 7.2}, {"to": "1 O", "distance_Å": 2.04, "stretching_constant_eV_per_Å2": 6.7}, {"to": "2 O", "distance_Å": 2.13, "stretching_constant_eV_per_Å2": 4.1}, {"to": "1 O", "distance_Å": 2.15, "stretching_constant_eV_per_Å2": 3.5}, {"to": "1 O", "distance_Å": 2.22, "stretching_constant_eV_per_Å2": 0.3}, {"to": "1 O", "distance_Å": 2.22, "stretching_constant_eV_per_Å2": 1.7}], "principal_stiffnesses_against_moving_that_atom_alone_eV_per_Å2": {"Co": [6.4, 7.8, 9.0], "Hf in the pure crystal": [23.0, 24.4, 24.5]}}}, "agreement": "At 300 K, 1e20 of these defects per cm³ lower the mean conductivity by 14% in r²SCAN, 14% in HSE06 and 16% in PBEsol. So the methods agree closely on the added resistivity, whose largest value is 1.17 times the smallest. Beside that of the Hf that it replaces, the guest's mean stiffness is 66% lower in r²SCAN, 66% lower in HSE06 and 68% lower in PBEsol. In every method the change of the bonds alone scatters more than that of mass. The lowest resonance is at 4.4 THz in r²SCAN, 4.3 THz in HSE06 and 4.2 THz in PBEsol.", "structure": {"host": {"cell_in_Å": {"r²SCAN": {"a": 5.09, "b": 5.158, "c": 5.266, "β": 99.473}, "HSE06": {"a": 5.091, "b": 5.147, "c": 5.263, "β": 99.523}, "PBEsol": {"a": 5.075, "b": 5.156, "c": 5.243, "β": 99.625}}, "sites_in_r²SCAN": [["Hf", "4e", 0.2237, 0.0417, 0.2922], ["O", "4e", 0.0523, 0.7422, 0.5209], ["O", "4e", 0.4295, 0.1655, 0.6568]], "starting_structure": "a measured one from the Crystallography Open Database"}, "the_guest's_place_in_r²SCAN_as_fractions_of_the_cell": [0.229, 0.036, 0.299], "nearby_atoms_in_r²SCAN_in_Å_from_the_guest_with_x_along_a_and_y_in_the_plane_of_a_and_b": [["Co", 0.0, 0.0, 0.0], ["O", 1.75, -1.05, 0.23], ["O", 1.14, 1.57, -0.75], ["O", 0.73, 0.69, 1.91], ["O", -0.68, -1.46, -1.49], ["O", -1.66, 1.17, 0.99], ["O", -1.14, -1.57, 1.17], ["O", -1.23, 1.13, -1.73], ["Hf", 2.38, -0.39, 2.08], ["Hf", -0.45, 2.15, 2.53], ["Hf", -2.19, -2.51, -0.47], ["Hf", -2.62, -0.39, 2.09], ["Hf", 0.41, 2.14, -2.59], ["Hf", -2.18, 2.55, -0.46]]}, "notes": {"on all the methods": ["These values are for this defect alone, spread at random, with no clusters or precipitates. The higher concentrations may be far more than the crystal can dissolve.", "A charged defect comes with free carriers or with other defects that balance its charge, and their own scattering is left out, as is any heat that carriers conduct. For a shallow dopant, the free carriers can scatter more than the dopant does.", "The charge's pull on the ions is included only within the supercell. In 16 tests in r²SCAN, carrying it on to 11 Å by Coulomb's law typically raised the added resistivity by about 10% (from −4 to +21%), so it's probably a little low here, unless other charges screen that pull. The rates at the lowest frequencies typically rose by half, and at most nearly threefold, while some others fell. In 56 more tests it moved the lowest resonance by over 10% in about a tenth, and at most by a factor of two.", "Scattering by the defect's spin, or by its hopping between equivalent distortions, is left out.", "Spin–orbit coupling is left out.", "In r²SCAN, the added resistivity at 1e20 per cm³ changes by 0.76% without the finest mesh of wavevectors, by relaxation times, and by 0.78% if the second neighbours' own force constants come from the strain alone.", "One of the pure crystal's shear moduli can be found from its long waves in two ways, which elasticity requires to agree. As speeds of sound, they differ by 9% in r²SCAN, probably from errors in the supercell's most distant force constants. ", "The fit of r²SCAN's third-order constants leaves 9.4% of the cubic forces unexplained, against 3 to 6% in most of our crystals, so the pure crystal's scattering is less sure.", "The pure crystal's own force constants and scattering rates were calculated once beforehand, in 731 core-hours, which the runs below leave out.", "VASP prints its BRMIX warning once in a charged cell's first, rough run, since that starts from neutral atoms' density. That one is harmless."]}, "run_times": ["r²SCAN relaxation in VASP, 2 runs (72 atoms): 953 to 1,619 s each on 16 vCPUs (AMD EPYC, Intel Xeon).", "r²SCAN force constants in VASP, 7 runs (72 atoms): 2,021 to 3,000 s each on 16 vCPUs (AMD EPYC, Intel Xeon).", "the change in the force constants, and the supercell's stability, 4 runs: 1 to 2 s each on 4 vCPUs (AMD EPYC).", "r²SCAN relaxation in VASP, 2 runs (144 atoms): 1,653 to 2,557 s each on 32 vCPUs (AMD EPYC, Intel Xeon).", "r²SCAN force constants in VASP, 8 runs (144 atoms): 3,078 to 6,130 s each on 32 vCPUs (AMD EPYC, Intel Xeon).", "the T-matrix, and the Boltzmann equation in phono3py, 3 runs: 177 to 196 s each on 16 vCPUs (AMD EPYC, Intel Xeon).", "the scattering's phase shifts, for any resonances, 3 runs: 65 to 77 s each on 16 vCPUs (Intel Xeon).", "HSE06 relaxation in VASP (72 atoms): 3,262 s on 32 vCPUs (AMD EPYC).", "HSE06 single point, with the orbitals' phases, in VASP (72 atoms): 4,697 s on 32 vCPUs (AMD EPYC).", "HSE06 force constants in VASP, 8 runs (72 atoms): 9,906 to 14,716 s each on 32 vCPUs (AMD EPYC).", "PBEsol relaxation in VASP (72 atoms): 469 s on 16 vCPUs (AMD EPYC).", "PBEsol force constants in VASP, 2 runs (72 atoms): 1,071 to 2,924 s each on 16 vCPUs (AMD EPYC, Intel Xeon)."]}